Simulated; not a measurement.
{"material": "InTaS2", "space_group": "P-6m2 (187)", "method": "Plane-wave PAW DFT in our DFT code, on a perfect, fully ordered crystal, which may really be disordered, or stable only at another pressure or temperature. The main method, r²SCAN, relaxed it at 0 K within its space group, and searched its primitive cell for a lower electronic or magnetic state. Its Fermi surface is in r²SCAN, PBEsol, LAK (the meta-GGA of Lebeda, Aschebrock and Kümmel), HSE06 and r²SCAN with spin–orbit coupling, all from that structure and any moments, with no further search. Spin–orbit coupling is left out unless it's named. The interpolated bands were cut into sheets at a row of energies, for a thermal mean at 295 K, and Chambers's formula was summed over the electrons' semiclassical orbits on them, without magnetic breakdown. Except in any section on phonons, the scattering isn't calculated. Every state is assumed to have either the same mean free path λ or the same relaxation time, whose size then cancels from the weak-field Hall coefficient.", "definitions": "The Hall tensor R is that of E = (R B) × J, and is negative for electrons. Its mean is a third of its trace. The Hall density is 1/|eR|, from that mean, and counts the carriers only for a single round pocket. ρλ is the resistivity times an equal path, and its mean is that of the mean conductivity. The Hall mobility is the size of the mean R over the mean resistivity, so in an anisotropic metal it mixes directions. It's left out where the anisotropy is extreme, or puts it above the mobility for every choice of axes. The ballistic conductance is per area of the named plane. x lies along a, y in the plane of a and b, and z at right angles to both.", "tests": "Our tests, as shares of a Hall tensor's largest component (or of 0.5e-10 m³/C, if that is more), for assumed scattering: in the main method, finer meshes and sheets moved about 4,000 metals' tensors at 0 K by a median 0.3%, about one in 100 by over 10%, and the worst by 56%. Our own sum over the triangles stands in for the orbits where the usual sheets failed, where ρλ differs over tenfold between directions, or where the tensors at 0 and 295 K lie very far apart. In PBEsol, VASP with BoltzTraP2 repeated 131 cells of up to 8 atoms within a median 2.5% for equal paths and 5% for equal times, though a tenth were over about 20% off, and the worst 73%. The finer settings moved the mean transverse magnetoresistance at 100 T nm by a median 0.3% of itself and up to 20%, where it's over 0.001%. HSE06's k-mesh is twice as coarse as the others', and neither it nor the phonons' meshes were tested.", "lab_check": "Our Hall coefficients missed their lab check, which was fixed beforehand for equal paths. In 15 nonmagnetic compounds at room temperature, two of them silicides and none an aluminide, the main method's differed from the measured ones by a median 59%, with one sign wrong, and 5 of 14 elements' signs were wrong too. For equal times the compounds' differed by 57%, with no sign wrong. With the phonons' own scattering they differed by 39%, with no sign wrong, in the 14 that gave a value. Most of the measurements are of films or were read off figures, and three doubtful ones were left out. Other studies of three of our worst misses, which we looked for only afterwards, differ from those used by up to tenfold and lie nearer to ours, so these figures may overstate our errors up to twofold.", "doubts": ["Some of these results are doubtful; see the notes after them."], "with_the_phonons'_scattering": {"method": "The linearised Boltzmann equation was solved at 295 K, at each functional's own 0 K lattice and without spin–orbit coupling, with harmonic phonons and their couplings from density-functional perturbation theory. It leaves out thermal expansion, anharmonicity, defects and all other scattering. The mean free path is ρλ over the resistivity, averaged over three axes.", "doubts": ["Some of these results are doubtful; see the notes after them."], "by_method": {"r²SCAN": {"Hall_coefficient_1e-10_m3_C": {"field along a": 5.34, "field along c": 1.41, "mean": 4.03}, "resistivity_uohm_cm": {"along a": 39.6, "along c": 54.2, "mean": 43.5}, "mean_free_path_nm": 5.3, "Hall_mobility_cm2_V_s": 9.3, "cell_lengths_A": [3.312, 3.312, 8.812]}, "PBEsol": {"Hall_coefficient_1e-10_m3_C": {"field along a": 6.86, "field along c": 3.11, "mean": 5.61}, "resistivity_uohm_cm": {"along a": 36.7, "along c": 41.2, "mean": 38.1}, "mean_free_path_nm": 6.47, "Hall_mobility_cm2_V_s": 15.0, "cell_lengths_A": [3.273, 3.273, 8.724]}, "RPBE": {"Hall_coefficient_1e-10_m3_C": {"field along a": 3.56, "field along c": -1.35, "mean": 1.92}, "resistivity_uohm_cm": {"along a": 39.2, "along c": 68.5, "mean": 45.8}, "mean_free_path_nm": 4.5, "Hall_mobility_cm2_V_s": 4.2, "cell_lengths_A": [3.367, 3.367, 9.139]}}, "the_resistivity's_lab_check": "This method missed its lab check. At room temperature the main method differed from the measured phonon-limited resistivities of 10 compounds by a factor of 1.6 on average (7 too low). Studies of one compound can differ by 70%. It differed from 16 less certain values, most of which include defects' resistance, by a factor of 1.9 on average (15 too low).", "notes_on_the_results": {"doubts": ["In RPBE the program warned that its phonons hadn't converged with their meshes."]}}, "Hall_coefficient_at_295_K_for_assumed_scattering_1e-10_m3_C": {"r²SCAN": {"equal_mean_free_paths": {"field along a": 5.14, "field along c": 2.58, "mean": 4.29}, "equal_relaxation_times": {"field along a": 3.57, "field along c": 0.852, "mean": 2.67}}, "PBEsol": {"equal_mean_free_paths": {"field along a": 5.8, "field along c": 1.24, "mean": 4.28}, "equal_relaxation_times": {"field along a": 3.82, "field along c": 0.003, "mean": 2.55}}, "LAK": {"equal_mean_free_paths": {"field along a": 4.53, "field along c": 2.78, "mean": 3.94}, "equal_relaxation_times": {"field along a": 2.96, "field along c": 0.29, "mean": 2.07}}, "HSE06": {"equal_mean_free_paths": {"field along a": 5.53, "field along c": 2.76, "mean": 4.61}, "equal_relaxation_times": {"field along a": 3.7, "field along c": 0.145, "mean": 2.52}}, "r²SCAN with spin–orbit coupling": {"equal_mean_free_paths": {"field along a": 5.04, "field along c": 1.69, "mean": 3.93}, "equal_relaxation_times": {"field along a": 3.49, "field along c": -0.255, "mean": 2.24}}}, "its_mean_for_equal_paths": {"sign": "All 5 methods with a value have it positive, though they share that assumption.", "range_across_methods_1e-10_m3_C": 0.68, "as_percent_of_their_mean_size": 16.0}, "from_that_mean": {"r²SCAN": {"sign": "as of holes", "Hall_density_1e22_per_cm3": 1.46, "Hall_density_per_atom": 0.305, "Hall_mobility_for_each_nm_of_path_cm2_V_s": 1.98}, "PBEsol": {"sign": "as of holes", "Hall_density_1e22_per_cm3": 1.46, "Hall_density_per_atom": 0.305, "Hall_mobility_for_each_nm_of_path_cm2_V_s": 1.91}, "LAK": {"sign": "as of holes", "Hall_density_1e22_per_cm3": 1.58, "Hall_density_per_atom": 0.331, "Hall_mobility_for_each_nm_of_path_cm2_V_s": 1.9}, "HSE06": {"sign": "as of holes", "Hall_density_1e22_per_cm3": 1.35, "Hall_density_per_atom": 0.283, "Hall_mobility_for_each_nm_of_path_cm2_V_s": 2.16}, "r²SCAN with spin–orbit coupling": {"sign": "as of holes", "Hall_density_1e22_per_cm3": 1.59, "Hall_density_per_atom": 0.333, "Hall_mobility_for_each_nm_of_path_cm2_V_s": 1.82}}, "by_band_in_r²SCAN_for_equal_paths": {"about": "The bands near the Fermi level, upwards in energy, but for those with next to no part. Two that a screw axis sticks together on a face of the zone count as one.", "bands": [{"percent_of_the_conductivity": 0.1, "part_of_the_mean_Hall_coefficient_1e-10_m3_C": 0.079}, {"percent_of_the_conductivity": 51.7, "part_of_the_mean_Hall_coefficient_1e-10_m3_C": 7.55}, {"percent_of_the_conductivity": 48.2, "part_of_the_mean_Hall_coefficient_1e-10_m3_C": -3.34}]}, "magnetoresistance": {"about": "The rise of the resistivity in a field, in % and to no finer than 0.001, for equal paths. It depends only on the field times the path. A mean is over fields and currents along x, y and z. These values have no lab check.", "transverse_mean": {"r²SCAN": {"100 T nm": 1.1, "1000 T nm": 34.0}, "PBEsol": {"100 T nm": 1.1, "1000 T nm": 34.0}, "LAK": {"100 T nm": 1.1, "1000 T nm": 32.0}, "HSE06": {"100 T nm": 1.2, "1000 T nm": 34.0}, "r²SCAN with spin–orbit coupling": {"100 T nm": 1.1, "1000 T nm": 33.0}}, "longitudinal_mean": {"r²SCAN": {"100 T nm": 0.34, "1000 T nm": 6.6}, "PBEsol": {"100 T nm": 0.34, "1000 T nm": 6.8}, "LAK": {"100 T nm": 0.33, "1000 T nm": 6.1}, "HSE06": {"100 T nm": 0.35, "1000 T nm": 6.4}, "r²SCAN with spin–orbit coupling": {"100 T nm": 0.29, "1000 T nm": 6.0}}, "in_r²SCAN_at_100_T_nm": {"field along x": {"current along x": 0.3, "current along y": 0.66, "current along z": 0.59}, "field along y": {"current along x": 0.65, "current along y": 0.3, "current along z": 0.59}, "field along z": {"current along x": 2.1, "current along y": 2.1, "current along z": 0.43}}}, "Fermi_surface": {"r²SCAN": {"rho_lambda_1e-16_ohm_m2": {"along a": 17.9, "along c": 36.9, "mean": 21.6}, "mean_speed_1e5_m_s": 6.3, "ballistic_conductance_1e15_S_m2": {"(0001)": 0.213, "(10-10)": 0.377, "(11-20)": 0.375, "(10-11)": 0.38}}, "PBEsol": {"rho_lambda_1e-16_ohm_m2": {"along a": 19.0, "along c": 34.9, "mean": 22.4}, "mean_speed_1e5_m_s": 5.96, "ballistic_conductance_1e15_S_m2": {"(0001)": 0.22, "(10-10)": 0.36, "(11-20)": 0.357, "(10-11)": 0.364}}, "LAK": {"rho_lambda_1e-16_ohm_m2": {"along a": 16.8, "along c": 39.2, "mean": 20.7}, "mean_speed_1e5_m_s": 6.53, "ballistic_conductance_1e15_S_m2": {"(0001)": 0.204, "(10-10)": 0.4, "(11-20)": 0.397, "(10-11)": 0.401}}, "HSE06": {"rho_lambda_1e-16_ohm_m2": {"along a": 17.4, "along c": 38.9, "mean": 21.3}, "mean_speed_1e5_m_s": 7.27, "ballistic_conductance_1e15_S_m2": {"(0001)": 0.206, "(10-10)": 0.388, "(11-20)": 0.385, "(10-11)": 0.388}}, "r²SCAN with spin–orbit coupling": {"rho_lambda_1e-16_ohm_m2": {"along a": 17.7, "along c": 37.6, "mean": 21.5}, "mean_speed_1e5_m_s": 6.37, "ballistic_conductance_1e15_S_m2": {"(0001)": 0.208, "(10-10)": 0.381, "(11-20)": 0.378, "(10-11)": 0.383}}}, "at_0_K": {"Hall_coefficient_1e-10_m3_C": {"r²SCAN": {"equal_mean_free_paths": {"field along a": 5.45, "field along c": 2.1, "mean": 4.33}, "equal_relaxation_times": {"field along a": 3.73, "field along c": 0.741, "mean": 2.73}}}, "largest_change_of_a_component_with_finer_meshes_and_sheets_in_r²SCAN": {"equal_mean_free_paths": {"1e-10_m3_C": 0.021, "percent_of_the_largest_component": 0.4}, "equal_relaxation_times": {"1e-10_m3_C": 0.054, "percent_of_the_largest_component": 1.5}}}, "second_code": {"method": "VASP 6.6.1's PBEsol bands on the same structure, interpolated by BoltzTraP2 and summed at 295 K by our own code. That interpolation converges slowly where bands cross, so its values on a coarser mesh are given too.", "Hall_coefficient_1e-10_m3_C_from_3993_distinct_k_points": {"equal_mean_free_paths": {"field along a": 5.76, "field along c": 1.17, "mean": 4.23}, "equal_relaxation_times": {"field along a": 3.83, "field along c": -0.312, "mean": 2.45}}, "Hall_coefficient_1e-10_m3_C_from_1872_distinct_k_points": {"equal_mean_free_paths": {"field along a": 5.63, "field along c": 1.86, "mean": 4.38}, "equal_relaxation_times": {"field along a": 3.79, "field along c": 0.296, "mean": 2.63}}, "largest_difference_from_dft's_PBEsol_as_percent_of_its_largest_component": {"equal_mean_free_paths": 1.2, "equal_relaxation_times": 8.2}}, "copper_calculated_likewise": {"Hall_coefficient_at_295_K_1e-10_m3_C": {"with_the_phonons'_scattering": {"r²SCAN": -0.399, "PBEsol": -0.389, "RPBE": -0.477}, "equal_mean_free_paths": {"r²SCAN": -0.357, "PBEsol": -0.358, "LAK": -0.35, "HSE06": -0.375}, "equal_relaxation_times": {"r²SCAN": -0.452, "PBEsol": -0.453, "LAK": -0.444, "HSE06": -0.472}}, "transverse_magnetoresistance_at_100_T_nm_percent": {"r²SCAN": 0.027, "PBEsol": 0.027, "LAK": 0.027, "HSE06": 0.028}}, "structure_in_r²SCAN": {"conventional_cell": {"lengths_A": [3.3116, 3.3116, 8.812], "angles_deg": [90.0, 90.0, 120.0]}, "primitive_vectors_A": [[3.3116, 0.0, 0.0], [-1.6558, 2.8679, 0.0], [0.0, 0.0, 8.812]], "fractional_sites": [["In", 0.0, 0.0, 0.0], ["Ta", 0.3333, 0.6667, 0.5], ["S", 0.0, 0.0, 0.3234], ["S", 0.0, 0.0, 0.6766]]}, "notes_on_the_results": {"doubts": ["For a field along at least one axis, the Hall coefficient's sign depends on the scattering.", "In r²SCAN its ρλ differs 2.1-fold between directions, so a polycrystal's Hall coefficient can lie far from this mean."]}, "run_times": ["r²SCAN relaxation of the crystal, with a search for lower electronic states, in our DFT code (4 atoms): 39 s on 32 vCPUs (AMD EPYC).", "r²SCAN Fermi sheets at 295 K, with their orbits in a magnetic field, in our DFT code (4 atoms): 215 s on 16 vCPUs (Intel Xeon).", "r²SCAN Fermi sheets at 0 K, with their orbits in a magnetic field, in our DFT code, 2 runs (4 atoms): 38 to 75 s each on 16 vCPUs (Intel Xeon).", "PBEsol Fermi sheets at 295 K, with their orbits in a magnetic field, in our DFT code (4 atoms): 151 s on 16 vCPUs (Intel Xeon).", "LAK Fermi sheets at 295 K, with their orbits in a magnetic field, in our DFT code (4 atoms): 276 s on 16 vCPUs (Intel Xeon).", "HSE06 Fermi sheets at 295 K, with their orbits in a magnetic field, in our DFT code (4 atoms): 104 s on 16 vCPUs (Intel Xeon).", "r²SCAN with spin–orbit coupling Fermi sheets at 295 K, with their orbits in a magnetic field, in our DFT code (4 atoms): 209 s on 16 vCPUs (Intel Xeon).", "r²SCAN phonons and their Hall coefficient, in our DFT code (4 atoms): 662 s on 32 vCPUs (Intel Xeon).", "PBEsol relaxation of the crystal, with a search for lower electronic states, in our DFT code (4 atoms): 58 s on 32 vCPUs (AMD EPYC 9755).", "PBEsol phonons and their Hall coefficient, in our DFT code (4 atoms): 502 s on 32 vCPUs (Intel Xeon).", "RPBE relaxation of the crystal, with a search for lower electronic states, in our DFT code (4 atoms): 58 s on 32 vCPUs (Intel Xeon).", "RPBE phonons and their Hall coefficient, in our DFT code (4 atoms): 667 s on 32 vCPUs (Intel Xeon)."]}